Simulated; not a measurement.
{"formula": "YSeF", "space_group": "P2_1/m", "property": "surface energy and band edges", "of": {"face": "(1 0 -1)", "terminations": ["Se, with Y (out of YSe) at 0.17 Å and Se at 0.27 Å beneath it as cut", "Se (out of YSe), with F at 0.45 Å beneath it as cut"]}, "method": {"name": "r²SCAN on a slab, with HSE06 for the band edges that are marked so", "program": "dft", "known_error": "In our tests on ten faces, ionisation energies were on average 0.4 eV off in HSE06 and 0.8 in r²SCAN, and up to 1.1 and 1.7 too low (MgO), and seven faces' affinities 0.3 and 0.4 eV off on average, and up to 0.9 and 1.2; the surface energy is untested."}, "notes": ["The band edges are the crystal's own, and leave out the face's states in the gap, which either side may hold.", "The cut isn't flat, but goes round some atoms.", "The cut breaks 6.9 Y–Se (2.81 to 2.89 Å) and 3.4 Y–F (2.27 to 2.43 Å) bonds per nm², for the two new faces together.", "The slab's two sides differ, so its energy and stress are their means, and any pair of numbers is in the order of the terminations.", "The slab is bare and stoichiometric. A learned potential (PET-OMat) chose its cut and starting positions, from which r²SCAN relaxed it, with its middle held. A reconstruction may have been missed.", "The remaining notes are on the crystal's structure and ground state.", "The gap in r²SCAN is typically 20 to 30% too narrow, by our tests."], "structure": {"cell": {"a": 9.982, "b": 4.086, "c": 13.033, "beta": 104.73}, "sites": [["Y", "2e", 0.0389, 0.25, 0.3799], ["Y", "2e", 0.377, 0.25, 0.8864], ["Y", "2e", 0.5443, 0.25, 0.3726], ["Y", "2e", 0.8831, 0.25, 0.8609], ["Se", "2e", 0.1602, 0.25, 0.9885], ["Se", "2e", 0.3289, 0.25, 0.4819], ["Se", "2e", 0.5868, 0.25, 0.7708], ["Se", "2e", 0.7579, 0.25, 0.2642], ["F", "2e", 0.0859, 0.25, 0.2062], ["F", "2e", 0.5503, 0.25, 0.0444], ["F", "2e", 0.9128, 0.25, 0.6935], ["F", "2e", 1.0189, 0.25, 0.5501]], "relaxed_in": "r²SCAN", "starting_structure": "a calculated one from the Materials Project", "slab": {"atoms": 72, "thickness_A": 26.5, "surface_cell": {"a": 4.09, "b": 14.26, "gamma": 90.0}}}, "values": {"mean_surface_energy_J_per_m2": 0.64, "ionisation_energy_eV": [6.23, 5.96], "electron_affinity_eV": [3.66, 3.39], "ionisation_energy_hse06_eV": [6.53, 6.25], "electron_affinity_hse06_eV": [3.48, 3.2], "filled_surface_states_above_valence_top_eV": 0.52, "mean_tensile_surface_stress_averaged_over_directions_N_per_m": 0.9, "outer_atoms_move_out_from_slab_middle_A": [{"Se": 0.11}, {"Se": -0.15}]}, "ground_state": {"method": "r²SCAN", "program": "dft", "energy_above_hull_meV_per_atom": 12, "magnetic_order": "none"}, "run_times": {"this_property": ["The learned potential PET-OMat, first guess at the structure, which DFT may not use (24 atoms): 10 s on 4 vCPUs (Intel Xeon).", "The learned potential PET-OMat, screening and relaxations of candidate slabs, 3 runs (at most 128 atoms): from 1.9 min (1 face) to 6.3 min (13 faces) on 16 vCPUs (AMD EPYC), summing to 12 min.", "r²SCAN relaxation in a fixed cell, 6 runs (cell with vacuum): from 35 s (48 atoms, 8 k-points, 4 steps) to 1.8 min (120 atoms, 4 k-points, 6 steps) on 16 vCPUs (AMD EPYC), summing to 6.9 min.", "r²SCAN single point, 13 runs: from 10 s (24 atoms, 48 k-points) to 9.7 min (144 atoms, 35 k-points, cell with vacuum) on 16 vCPUs (AMD EPYC), summing to 22 min.", "r²SCAN single point, 4 runs: from 20 s (24 atoms, 30 k-points) to 39 s (48 atoms, 3 k-points, cell with vacuum) on 4 vCPUs (AMD EPYC), summing to 1.9 min.", "r²SCAN single point with band energies, 3 runs (cell with vacuum): from 84 s (72 atoms, 10 k-points, bands at 21 k-points) to 4.2 min (120 atoms, 6 k-points, bands at 14 k-points) on 16 vCPUs (AMD EPYC), summing to 7.3 min.", "r²SCAN single point with band energies (24 atoms, 18 k-points, bands at 1 k-point): 16 s on 4 vCPUs (AMD EPYC).", "HSE06 single point with band energies (24 atoms, 18 k-points, bands at 2 k-points): 42 s on 16 vCPUs (AMD EPYC).", "HSE06 single point, 3 runs (cell with vacuum): from 50 s (48 atoms, 3 k-points) to 2.1 min (72 atoms, 2 k-points) on 16 vCPUs (AMD EPYC), summing to 3.8 min.", "Together these used 14 vCPU-hours.", "These runs were for 4 cuts of its faces together."]}}